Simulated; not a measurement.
{"formula": "MgV3O4F4", "space_group": "Pm", "property": "magnetocrystalline anisotropy and orbital moments", "method": {"name": "r²SCAN with spin–orbit coupling, in the projected form, by second variation, without the spins' canting", "program": "dft", "known_error": "Our tests hardly cover such a crystal, and so don't give its error. r²SCAN has no unique form for spins that can tilt. On 60 random magnets with small cells, in the DFT code but with older PAW data and coarser k-meshes, the spin–orbit part in its multicollinear form, which we trust less, differed from the projected form's by a median of 21%, and had the other sign for 6."}, "notes": ["These values belong to the calculated collinear order, which may well not be the real one, and another order would have others.", "The anisotropy field is 2K/M, the magnetic hardness is √(K/μ₀M²), and the bound on the energy product is for a coercivity as large as that field.", "The anisotropy is for 0 K, and includes the dipolar energy. We haven't tested the orbital moments against measurements.", "An element's sites are numbered as they come in the structure.", "The remaining notes are on the crystal's structure and ground state.", "In our tests on oxides, the gap in r²SCAN with a U missed measured ones by 0.5 eV on average, and was about as often too wide as too narrow.", "r²SCAN+U can choose the wrong magnetic order, or give one to a crystal that really has none."], "caution": "Some of these results are doubtful; see the notes after them.", "structure": {"cell": {"a": 4.742, "b": 3.071, "c": 9.596, "beta": 90.17}, "sites": [["Mg", "1a", 0, 0, 0], ["V", "1a", 0.4614, 0, 0.496], ["V", "1b", 0.5051, 0.5, 0.7494], ["V", "1b", 0.9668, 0.5, 0.293], ["O", "1a", 0.1712, 0, 0.3628], ["O", "1a", 0.6814, 0, 0.6602], ["O", "1b", 0.2785, 0.5, 0.5923], ["O", "1b", 0.6573, 0.5, 0.4101], ["F", "1a", 0.3055, 0, 0.862], ["F", "1a", 0.7764, 0, 0.1754], ["F", "1b", 0.173, 0.5, 0.1025], ["F", "1b", 0.7981, 0.5, 0.9111]], "relaxed_in": "r²SCAN+U (U = 1 eV on V)", "starting_structure": "a calculated one from the Materials Project"}, "values": {"anisotropy_constant_MJ_per_m3": 0.18, "anisotropy_energy_meV_per_magnetic_atom": 0.051, "easy_axis": "b", "hard_axis": "[1 0 0.10]", "direction_is_clear_of_the_known_error": null, "anisotropy_field_T": 1.1, "magnetic_hardness_parameter": 1.13, "bound_on_the_energy_product_kJ_per_m3": 35, "spin_magnetisation_T": 0.42, "orbital_moments_μB": {"spins along b": {"V1": -0.023, "V2": -0.034, "V3": -0.031}, "spins along [−0.39 0 1]": {"V1": -0.024, "V2": -0.03, "V3": -0.028}}}, "ground_state": {"method": "r²SCAN+U", "program": "dft", "energy_above_hull_meV_per_atom": 87, "magnetic_order": "ferromagnetic", "kind_of_order_is_decided_in_this_method": false}, "notes_on_the_results": {"notes": ["These values may be far off, even in sign, since it is an insulator whose V has 1 of one spin's d orbitals, and none of the other's, over 80% full.", "Spin–orbit coupling is added to the collinear state by second variation. In r²SCAN the spin moments within atomic spheres are V1 1.01, V2 1.41, V3 1.40, O1 −0.07, O4 −0.04 μB. This calculation leaves out the U, so its moments and gap differ from the ground state's. Without spin–orbit coupling, and on a rough k-mesh, the gap is about 0.2 eV.", "The easiest direction comes out as b. Spins along [−0.39 0 1] cost 0.051 meV per magnetic atom more, and along [1 0 0.10], the hardest, 0.067. The barrier between the first two is K = 0.177 MJ/m³, to within about 0.001 from the k-points and their smearing. In our tests on insulators semilocal functionals have missed by as much as this K, so which direction is easiest is in some doubt.", "In meV per magnetic atom, the energy along [−0.39 0 1] less that along b is made of +0.040 from spin–orbit coupling in second variation and +0.011 from the dipolar fields between the atoms (without a sample's shape). Half the change in each element's spin–orbit energy is Mg +0.000, V +0.039, O +0.001, F +0.000. That splits what two elements cause together equally between them, and would add up to the first part if second order were exact.", "Orbital moments are means over a site's atoms, projected on orthogonalised (Löwdin) atomic orbitals, in second variation, and positive where parallel to the atom's spin.", "The dipolar part is summed over the spin density of the run without spin–orbit coupling. It leaves out each atom's field on itself, taking an atom to be all the points that lie nearest to it. With touching spheres as the atoms, it would be +0.010 meV per magnetic atom, in place of +0.011.", "In its projected form, r²SCAN sees the spin density only along the direction that is being tested, so a tilt of the spins away from that direction has no exchange field. Symmetry lets the spins cant when they lie along some of these directions. The projected form leaves out the energy of that canting, which can exceed the whole anisotropy, and reverse its sign. Second variation in the multicollinear form, which includes canting but can also give an ion a false anisotropy, above all one of spin ½, would make the whole energy along [−0.39 0 1] less that along b +0.027 meV per magnetic atom, in place of +0.051.", "The finest k-mesh has 960 points, with a smearing of 0.05 eV. The directions are compared by their free energies at that smearing. The PAW data and the cutoff, of 627 eV, are the defaults of the DFT code.", "The remaining notes are on the crystal's structure and ground state.", "The magnetic order is undecided, since the lowest states are too close to rank with confidence."]}, "run_times": {"this_property": ["r²SCAN single point (12 atoms, 120 k-points, spin-polarised): 37 s on 4 vCPUs (Intel Xeon).", "NumPy and SciPy, dipolar sum over the spin density: 6 s on 4 vCPUs (Intel Xeon).", "r²SCAN single point with force-theorem magnetic anisotropy, continued from the converged state, 2 runs (12 atoms, 120 k-points, 960-point k-mesh for the non-self-consistent bands, spin-polarised): 3.5 to 4.2 min each on 4 vCPUs (Intel Xeon).", "Together these used 34 vCPU-minutes."]}}